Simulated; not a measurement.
{"formula": "Rb2LiVCl6", "space_group": "C2/m", "property": "electric field gradients and quadrupole couplings", "method": {"name": "r²SCAN+U (U = 1 eV on V)", "program": "dft", "known_error": "In our tests on 74 crystals, none a known magnet or with a U, 83 quadrupole couplings lay typically 10% from the measured ones, but small ones can be far off, and in four salts with nearly degenerate d orbitals Fe's Mössbauer splittings were mostly 1.6 to 3 times too large."}, "notes": ["The gradients are for atoms at rest. Vzz is the tensor's principal value of largest size. A coupling is the size of eQVzz/h, for the isotope's tabulated quadrupole moment Q (Stone, IAEA, INDC(NDS)-0833, 2021). A site's number counts its element's sites in the structure's order.", "The gradients are those of the magnetic state, whose order, uneven filling of the orbitals or slight distortion can give a site a gradient or an asymmetry that the structure's symmetry forbids. Where it makes a site's atoms differ, the largest is given. An NQR line leaves out the hyperfine field of that order, which would split it.", "The remaining notes are on the crystal's structure and ground state.", "In our tests on five chlorides and bromides, the gap in r²SCAN with a U was up to 1.5 eV too narrow.", "r²SCAN+U can choose the wrong magnetic order, or give one to a crystal that really has none.", "With a U, an order of the d orbitals can distort a crystal far more than it really does."], "caution": "The crystal's structure or ground state is in some doubt; see the notes after the results.", "structure": {"cell": {"a": 12.209, "b": 7.045, "c": 12.38, "beta": 109.17}, "sites": [["Rb", "4i", 0.1258, 0, 0.3775], ["Rb", "4i", 0.2916, 0, 0.8728], ["Li", "4i", 0.4132, 0, 0.2381], ["V", "2a", 0, 0, 0], ["V", "2d", 0, 0.5, 0.5], ["Cl", "4i", 0.1986, 0, 0.1208], ["Cl", "4i", 0.382, 0, 0.6219], ["Cl", "8j", 0.042, 0.2407, 0.8826], ["Cl", "8j", 0.1189, 0.2621, 0.6203]], "relaxed_in": "r²SCAN+U (U = 1 eV on V)", "starting_structure": "a calculated one from the Materials Cloud three-dimensional crystals database, as copied in the data set Massive Atomic Diversity"}, "values": {"sites": {"Rb1": {"Vzz_1e21_V_per_m2": 0.47, "asymmetry": 0.77, "isotope": "87Rb", "quadrupole_coupling_size_MHz": 1.51, "highest_NQR_line_MHz": 0.824}, "Rb2": {"Vzz_1e21_V_per_m2": 1.04, "asymmetry": 0.31, "isotope": "87Rb", "quadrupole_coupling_size_MHz": 3.37, "highest_NQR_line_MHz": 1.71}, "Li": {"Vzz_1e21_V_per_m2": 0.014, "asymmetry": 0.03, "isotope": "7Li", "quadrupole_coupling_size_MHz": 0.014, "highest_NQR_line_MHz": 0.007}, "V1": {"Vzz_1e21_V_per_m2": 7.35, "asymmetry": 0.06, "isotope": "51V", "quadrupole_coupling_size_MHz": 9.24, "highest_NQR_line_MHz": 1.98}, "V2": {"Vzz_1e21_V_per_m2": 7.36, "asymmetry": 0.5, "isotope": "51V", "quadrupole_coupling_size_MHz": 9.25, "highest_NQR_line_MHz": 1.93}, "Cl1": {"Vzz_1e21_V_per_m2": 9.93, "asymmetry": 0.19, "Vzz_axis": "along its bonds to Li and V", "isotope": "35Cl", "quadrupole_coupling_size_MHz": 19.6, "highest_NQR_line_MHz": 9.87}, "Cl2": {"Vzz_1e21_V_per_m2": 8.41, "asymmetry": 0.47, "Vzz_axis": "towards a neighbouring V", "isotope": "35Cl", "quadrupole_coupling_size_MHz": 16.6, "highest_NQR_line_MHz": 8.61}, "Cl3": {"Vzz_1e21_V_per_m2": 9.96, "asymmetry": 0.22, "Vzz_axis": "along its bonds to Li and V", "isotope": "35Cl", "quadrupole_coupling_size_MHz": 19.7, "highest_NQR_line_MHz": 9.92}, "Cl4": {"Vzz_1e21_V_per_m2": 8.25, "asymmetry": 0.07, "Vzz_axis": "towards a neighbouring V", "isotope": "35Cl", "quadrupole_coupling_size_MHz": 16.3, "highest_NQR_line_MHz": 8.16}}}, "ground_state": {"method": "r²SCAN+U", "program": "dft", "energy_above_hull_meV_per_atom": 0, "magnetic_order": "ferromagnetic", "kind_of_order_is_decided_in_this_method": false}, "notes_on_the_results": {"notes": ["By Löwdin's projections, Cl1's p orbital along the axis of Vzz holds 1.77 electrons, and the two across it 1.93 each on average; Cl2's p orbital along the axis of Vzz holds 1.77 electrons, and the two across it 1.93 each on average; Cl3's p orbital along the axis of Vzz holds 1.77 electrons, and the two across it 1.94 each on average. These counts move charge from anions to cations, so they compare only between sites with like neighbours, and to about 0.03 electron. In our tests an imbalance of under 0.2 electron followed the gradient poorly.", "The remaining notes are on the crystal's structure and ground state.", "The crystal's structure is within 0.1 Å of space group R-3m.", "The crystal's relaxation began in space group R-3m with 20 atoms in the primitive cell, and didn't keep that symmetry.", "The magnetic order is undecided, since the lowest states are too close to rank with confidence. The spins lie 7.0 Å or more apart and hardly couple, so they would be paramagnetic at all but the lowest temperatures.", "The gap depends on the order: in r²SCAN+U and on the same k-points, another state, with opposed spins and no net moment, has a gap that is 0.10 eV wider.", "The electrons with a U may settle in several states, and this is the lowest that a search found in this cell."]}, "run_times": {"this_property": ["r²SCAN+U single point with electric field gradients (20 atoms, 108 k-points, spin-polarised): 41 s on 16 vCPUs (AMD EPYC).", "r²SCAN+U single point (20 atoms, 108 k-points, spin-polarised): 48 s on 16 vCPUs (AMD EPYC).", "Together these used 24 vCPU-minutes."]}}